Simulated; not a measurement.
{"formula": "NiSn", "space_group": "P6/mmm", "property": "plasma frequency and Fermi velocity", "method": {"name": "r²SCAN", "program": "The DFT code and BoltzTraP2 26.3.1", "known_error": "In our tests on 28 metals, its plasma frequencies missed the measured ones by 13% in the median and were mostly too high, most of all in the magnets Fe and FeSn, at 1.7 and 2.6 times the measured."}, "notes": ["BoltzTraP2 interpolated the bands from 168 irreducible k-points. The sums over the Fermi surface are at 300 K, without spin–orbit coupling. The plasma frequency is Drude's, unscreened. All electrons are taken to have one mean free path λ, which isn't calculated. Correlations that make electrons heavier are left out."], "values": {"plasma_frequency_eV": 4.64, "rms_fermi_velocity_1e5_m_per_s": 4.76, "resistivity_times_mean_free_path_1e-16_ohm_m2": 12.1, "lowest_plasma_frequency_eV": 3.74, "highest_plasma_frequency_eV": 6.04, "resistivity_times_mean_free_path_along_best_axis_1e-16_ohm_m2": 8.35, "resistivity_times_mean_free_path_along_worst_axis_1e-16_ohm_m2": 15.5}, "structure": {"cell": {"a": 5.256, "c": 4.274}, "sites": [["Ni", "3f", 0.5, 0, 0], ["Sn", "1a", 0, 0, 0], ["Sn", "2d", "1/3", "2/3", 0.5]], "relaxed_in": "r²SCAN", "starting_structure": "a calculated one from the Alexandria database"}, "ground_state": {"method": "r²SCAN", "program": "dft", "energy_above_hull_meV_per_atom": 38, "magnetic_order": "none"}, "notes_on_the_results": {"notes": ["The plasma frequency is 3.74 eV in the ab plane and 6.04 along c, with a root mean square of 4.64. On their own k-mesh, these sums have 0.62 states per eV and atom at the Fermi level.", "The resistivity times λ is 15.5 × 10⁻¹⁶ Ω m² in the ab plane and 8.35 along c, with a harmonic mean of 12.1.", "The remaining notes are on the crystal's structure and ground state.", "The crystal lies 38 meV per atom above another structure of this formula, in space group P6_3/mmc."]}, "run_times": {"this_property": ["r²SCAN single point with band energies, 3 runs (6 atoms, 576 k-points): from 13 s (bands at 72 k-points) to 56 s (bands at 320 k-points) on 4 vCPUs (Intel Xeon), summing to 92 s.", "BoltzTraP2, band interpolation and Boltzmann transport, 2 runs (6 atoms, 6 bands): 8 s (72 irreducible k-points) and 10 s (168 irreducible k-points) on 4 vCPUs (AMD EPYC).", "Together these used 7.3 vCPU-minutes."]}}